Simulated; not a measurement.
{"formula": "Ag2InAlSe4", "space_group": "I-4", "property": "surface energy and band edges", "of": {"face": "(1 0 1)", "terminations": ["Se, with In at 0.52 Å beneath it as cut", "Ag, with Se at 0.79 Å and Ag at 1.33 Å beneath it as cut"]}, "method": {"name": "r²SCAN+rVV10 on a slab, with HSE06 for the band edges that are marked so", "program": "dft", "known_error": "In our tests on ten faces, ionisation energies were on average 0.4 eV off in HSE06 and 0.8 in r²SCAN, and up to 1.1 and 1.7 too low (MgO), and seven faces' affinities 0.3 and 0.4 eV off on average, and up to 0.9 and 1.2; the surface energy is untested."}, "notes": ["The cut breaks 7.7 Ag–Se (2.63 to 2.65 Å) and 2.6 In–Se (2.59 Å) bonds per nm², for the two new faces together.", "The slab's two sides differ, so its energy and stress are their means, and any pair of numbers is in the order of the terminations.", "The slab is bare and stoichiometric. A learned potential (PET-OMat) chose its cut and starting positions, from which r²SCAN+rVV10 relaxed it, with its middle held. A reconstruction may have been missed.", "The remaining notes are on the crystal's structure and ground state.", "r²SCAN+rVV10 puts Cu's and Ag's filled d levels too high, so such a compound's gap is typically 0.6 to 1.1 eV too narrow, and can close."], "caution": "Some of these results are doubtful; see the notes after them.", "structure": {"cell": {"a": 6.051, "c": 11.316}, "sites": [["Ag", "2a", 0, 0, 0], ["Ag", "2c", 0, 0.5, 0.25], ["In", "2b", 0, 0, 0.5], ["Al", "2d", 0, 0.5, 0.75], ["Se", "8g", 0.2292, 0.2652, 0.632]], "relaxed_in": "r²SCAN+rVV10", "starting_structure": "a calculated one from the Materials Project", "slab": {"atoms": 32, "thickness_A": 21.3, "surface_cell": {"a": 6.05, "b": 7.09, "gamma": 115.2}}}, "values": {"mean_surface_energy_J_per_m2": 0.47, "ionisation_energy_eV": [5.87, 5.73], "electron_affinity_eV": [4.83, 4.7], "ionisation_energy_hse06_eV": [6.23, 6.07], "electron_affinity_hse06_eV": [4.63, 4.46], "mean_tensile_surface_stress_averaged_over_directions_N_per_m": 0.1, "outer_atoms_move_out_from_slab_middle_A": [{"Se": -0.06}, {"Ag": -1.02}]}, "ground_state": {"method": "r²SCAN+rVV10", "program": "dft", "energy_above_hull_meV_per_atom": 1, "magnetic_order": "none"}, "notes_on_the_results": {"notes": ["Relaxing forms new Ag–Ag bonds of 2.87 Å.", "It moves Ag atoms by up to 1.2 Å, so the values are of a face that has rearranged, and may no longer end as it was cut.", "Another cut of this face gives 0.51 J/m², as the mean of its two sides."]}, "run_times": {"this_property": ["The learned potential PET-OMat, first guess at the structure, which DFT may not use (8 atoms): 8 s on 4 vCPUs (AMD EPYC).", "The learned potential PET-OMat, screening and relaxations of candidate slabs, 3 runs (at most 128 atoms): from 76 s (1 face) to 6.0 min (14 faces) on 16 vCPUs, summing to 9.1 min.", "r²SCAN+rVV10 single point, 17 runs: from 11 s (16 atoms, 48 k-points) to 11 min (128 atoms, 18 k-points, cell with vacuum) on 16 vCPUs (AMD EPYC), summing to 24 min.", "r²SCAN+rVV10 single point, 6 runs: from 11 s (8 atoms, 54 k-points) to 33 s (24 atoms, 4 k-points, cell with vacuum) on 4 vCPUs (AMD EPYC), summing to 2.3 min.", "r²SCAN+rVV10 relaxation in a fixed cell, 8 runs (cell with vacuum): from 26 s (24 atoms, 9 k-points, 5 steps) to 71 s (64 atoms, 3 k-points, 6 steps) on 16 vCPUs (AMD EPYC), summing to 5.4 min.", "r²SCAN+rVV10 single point with band energies, 4 runs (cell with vacuum): from 42 s (32 atoms, 12 k-points, bands at 20 k-points) to 3.1 min (64 atoms, 8 k-points, bands at 17 k-points) on 16 vCPUs (AMD EPYC), summing to 5.7 min.", "r²SCAN+rVV10 single point with band energies, 2 runs (8 atoms, bands at 1 k-point): 7 s (32 k-points) and 10 s (75 k-points) on 4 vCPUs (AMD EPYC).", "HSE06 single point with band energies (8 atoms, 75 k-points, bands at 2 k-points): 34 s on 16 vCPUs (AMD EPYC).", "HSE06 single point, 4 runs (cell with vacuum): from 5.8 min (24 atoms, 4 k-points) to 7.1 min (40 atoms, 2 k-points) on 16 vCPUs (AMD EPYC), summing to 25 min.", "Together these used 19 vCPU-hours.", "These runs were for 5 cuts of its faces together."]}}